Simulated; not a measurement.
{"formula": "La4Bi2O9", "space_group": "P1", "property": "doping limits", "method": {"name": "r²SCAN supercells of the charged native defects, at one k-point, corrected for their size, and set against HSE06's band edges", "program": "VASP 6.6.1, with our DFT code for the band edges and the permittivity, and pydefect 0.10.1 for the correction", "known_error": "Where two crystals' limits differed by 0.75 eV or more, the one with the lower value had reached the higher measured carrier density in 26 of 26 p-type pairs, mostly against three oxides, and 36 of 47 n-type ones, and in wide gaps the limits can be too hopeful by 0.7 eV or more."}, "notes": ["The limits are from vacancies of La, Bi and O; interstitial La, Bi and O; the antisites O on La, O on Bi, La on O, Bi on O and Bi on La. Of the sites of La and O, only three each were calculated. Net charges are in brackets, with any spin. With its electrons paired, each is taken at its usual charges, or, if it has none, at growing charges of both signs, up to one that is too great for it, and beyond 4 only as far as its ions' full charges lead. Unpaired electrons are tried where one of those states has a level for them. A listed state needn't be the defect's stable one anywhere in the gap, and at a high charge may include carriers that the host traps beside it. The supercell has 60 atoms, and its images lie 10.6 Å apart. There, at one mean-value k-point, away from Γ, VASP relaxed 139 defect structures with PBEsol, and then, with r²SCAN, each defect's best at each charge that it held. A relaxation stops, often at its first step in the second functional, once it is predicted to gain under 4 meV more in the first or 8 meV in the second, and that gain is counted. One that runs out of steps may have up to 50 meV left. The size correction (after Kumagai and Oba) uses a static permittivity of 11 to 25 by axis.", "A limit is the Fermi level at which the first of these native defects costs nothing, and says nothing of whether a dopant dissolves or is shallow.", "The remaining notes are on the crystal's structure and ground state.", "With spin–orbit coupling a gap in r²SCAN is usually too narrow, so it needn't be nearer the real one than the gap without."], "caution": "Some of these results are doubtful; see the notes after them.", "structure": {"cell": {"a": 5.815, "b": 5.842, "c": 9.325, "alpha": 108.78, "beta": 93.94, "gamma": 92.45}, "sites": [["La", "1a", 0, 0, 0], ["La", "1a", 0.0092, 0.3597, 0.723], ["La", "1a", 0.0465, 0.6783, 0.3611], ["La", "1a", 0.5638, 0.4941, 0.0176], ["Bi", "1a", 0.4609, 0.8434, 0.7441], ["Bi", "1a", 0.6219, 0.0811, 0.3179], ["O", "1a", 0.1668, 0.598, 0.5796], ["O", "1a", 0.2702, 0.1703, 0.8591], ["O", "1a", 0.2928, 0.7077, 0.9003], ["O", "1a", 0.3832, 0.7468, 0.2599], ["O", "1a", 0.7608, 0.6578, 0.844], ["O", "1a", 0.7666, 0.1747, 0.8648], ["O", "1a", 0.8241, 0.8332, 0.1748], ["O", "1a", 0.837, 0.3302, 0.2028], ["O", "1a", 0.8519, 0.0498, 0.4926]], "relaxed_in": "r²SCAN", "starting_structure": "a calculated one from the Materials Project"}, "values": {"host_band_gap_eV": 3.61, "p_type_limit_above_valence_band_eV": null, "n_type_limit_below_conduction_band_eV": 1.78, "growth_for_these_limits": "the best for each doping"}, "ground_state": {"method": "r²SCAN", "program": "our DFT code", "energy_above_hull_meV_per_atom": 96, "magnetic_order": "none"}, "notes_on_the_results": {"notes": ["Aligned by the mean electrostatic potential, HSE06's valence-band top lies 0.43 eV below r²SCAN's, and its conduction-band bottom 0.29 eV above r²SCAN's, whose gap is 2.89 eV with the supercell's settings. These values leave out spin–orbit coupling, which narrows the ground state's gap by 0.13 eV. The chemical potentials are bounded by the crystal's competing phases, calculated in our DFT code with r²SCAN at 0 K, and by O₂ at 1000 K and 1 bar, with free energies from CODATA and the NIST-JANAF tables. Any lower form of its own formula is ignored. These energies put the crystal 96 meV per atom above its competing phases of other formulas, so it is taken as level with them, which narrows the chemical potentials' range or fixes them. No growth is in equilibrium with so unstable a crystal. Its own atoms' chemical potentials are on average 0.10 eV higher than those that are used, and one element's may be many times that, which could shift a limit either way.", "p-type limit: not settled, since the whole cell rearranged around one form of La on O (5+) and Bi on O (5+), which might pin first. The structures that did settle put it at 0.84 eV or more, counted from the valence-band top into the gap. With the Fermi level at that value, Bi on La (2+) costs nothing. This is with chemical potentials, counted from the elements at 0 K, of −7.56 eV for La, −1.83 eV for Bi and −1.10 eV for O, in equilibrium with O₂ gas at 1000 K and 1 bar, solid La₂O₃ from the Materials Project and solid La₃Bi₅O₁₂ (structure by analogy). The limit depends on how stable solid La₃Bi₅O₁₂ really is, for which only a predicted structure was used.", "In that growth, with the Fermi level at the valence-band top, the formation energies, in the order in which the donors would pin it, are −1.69 eV for Bi on La (2+), −1.62 eV for the O vacancy (2+), −0.61 eV for Bi on La (+, spin 1/2), −2.54 eV for interstitial Bi (5+), −1.34 eV for interstitial Bi (3+), −0.98 eV for interstitial La (3+), −1.04 eV for La on O (5+), −0.27 eV for interstitial Bi (2+, spin 1/2), 0.99 eV for Bi on O (3+), 0.76 eV for interstitial La (2+, spin 1/2), 2.21 eV for La on O (3+), 0.93 eV for the O vacancy (+, spin 1/2), 2.22 eV for Bi on O (2+, spin 1/2), 4.40 eV for O on La (3+), 3.76 eV for La on O (2+, spin 1/2), 4.75 eV for O on La (2+, spin 1/2), 2.98 eV for O on Bi (+), 3.57 eV for Bi on O (+), 3.96 eV for O on La (+, spin 1) and 5.39 eV for La on O (+). Where a defect costs more at a greater charge, by these energies it never takes that charge with the Fermi level in the gap. For a lower form of O on La (+, spin 1), a lower form of O on La (3+), a lower form of La on O (3+), La on O (4+), a lower form of Bi on O (+), a lower form of Bi on O (3+) and Bi on O (4+) there is only a rough estimate from PBEsol, by which each would pin the Fermi level later. Bi on La (2+) has 5 O at 2.04 to 2.27 Å, where La had 5 O at 2.30 to 2.51 Å.", "n-type limit: 1.78 eV, counted from the conduction-band bottom into the gap. With the Fermi level there, interstitial O (2−) costs nothing. This is with chemical potentials, counted from the elements at 0 K, of −5.73 eV for La, 0.00 eV for Bi and −2.32 eV for O, in equilibrium with elemental Bi, solid La₂O₃ from the Materials Project and solid La₃Bi₅O₁₂ (structure by analogy). The limit depends on how stable solid La₃Bi₅O₁₂ really is, for which only a predicted structure was used.", "In that growth, with the Fermi level at the conduction-band bottom, the formation energies, in the order in which the acceptors would pin it, are −3.55 eV for interstitial O (2−), −3.22 eV for the La vacancy (3−), −3.12 eV for the Bi vacancy (3−), −3.68 eV for the La vacancy (4−, spin 1/2), −4.60 eV for O on Bi (5−), −3.34 eV for O on La (5−), −2.39 eV for O on Bi (4−, spin 1/2), −0.82 eV for the La vacancy (2−, spin 1/2), −0.93 eV for O on La (3−), −1.23 eV for O on La (4−, spin 1/2), −0.78 eV for O on Bi (3−), 0.59 eV for Bi on O (3−), 0.91 eV for O on La (2−, spin 1/2), 0.64 eV for Bi on O (−), 1.48 eV for O on Bi (2−, spin 1/2), 1.60 eV for Bi on O (2−, spin 1/2), 3.74 eV for La on O (−), 3.98 eV for O on Bi (−) and 4.15 eV for O on La (−). Where a defect costs more at a greater charge, by these energies it never takes that charge with the Fermi level in the gap. For a lower form of O on La (5−), a lower form of O on Bi (5−), La on O (3−) and a lower form of Bi on O (3−) there is only a rough estimate from PBEsol, by which each would pin the Fermi level later. Interstitial O (2−) has 3 La at 2.35 to 2.43 Å and 1 Bi at 2.76 Å.", "HSE06 often falls short in a gap this wide. DD-RSH-CAM, a hybrid whose exact exchange follows the crystal's screening in r²SCAN, puts the band edges 4.6 eV apart, by our DFT code and without spin–orbit coupling. In oxides that is often 0.5 eV or more too wide. With its edges in place of HSE06's, the same defects would give an n-type limit of 2.13 eV. In our tests on four oxides and nitrides, published n-type limits lay within about 0.2 eV of DD-RSH-CAM's, and three p-type ones between the two hybrids'.", "Interstitial Bi (4+) and O on Bi (3+) are left out, since each doesn't hold that charge here, and takes electrons from the valence band or from distant atoms. Whether a defect holds a charge was tested only in PBEsol or r²SCAN, so a state that is left out might be held with the Fermi level between r²SCAN's band edge and HSE06's.", "The remaining notes are on the crystal's structure and ground state.", "The crystal's relaxation moved far from the starting structure.", "Without spin–orbit coupling, a wide gap in r²SCAN of an oxide of Bi is typically within about 10% of the measured edge of absorption."]}, "run_times": {"this_property": ["Our DFT code, r²SCAN single point (15 atoms, 36 k-points): 20 s on 4 vCPUs (Intel Xeon 6975P-C).", "Our DFT code, HSE06 single point with band energies (15 atoms, 36 k-points, bands at 3 k-points): 2.9 min on 16 vCPUs (AMD EPYC).", "Our DFT code, r²SCAN single point with band energies (15 atoms, 75 k-points, bands at 4 k-points): 68 s on 4 vCPUs (Intel Xeon Platinum 8124M).", "Our DFT code, r²SCAN DFPT Γ-point phonons, permittivity and Born charges with their ground state (15 atoms, 36 k-points, further k-points of its own for the field's response): 65 s on 16 vCPUs (AMD EPYC).", "pydefect, finite-size charge corrections, 182 runs: 2 to 5 s each on 4 vCPUs, summing to 9.1 min.", "Our DFT code, r²SCAN DFPT permittivity and Born charges with their ground state (15 atoms, 36 k-points, further k-points of its own for the field's response): 22 s on 16 vCPUs (AMD EPYC).", "Our DFT code, RPA@r²SCAN dielectric matrix at one q-point with its ground state (15 atoms, 2 k-points, 1,245 empty bands, 150 eV screening cutoff): 15 s on 16 vCPUs (AMD EPYC).", "Our DFT code, DD-RSH-CAM single point (15 atoms, 36 k-points): 3.2 min on 16 vCPUs (Intel Xeon 6975P-C).", "Our DFT code, DD-RSH-CAM's screened stand-in single point with band energies (15 atoms, 36 k-points, bands at 3 k-points): 4.9 min on 16 vCPUs (AMD EPYC).", "Its runs, timed or not, include those on the perfect crystal, and any on an element, but not those behind its hull of competing phases."]}}